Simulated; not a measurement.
{"material": "P6/mmm ThNi₂(10-11) on Cmcm CrB(010)", "family": "joints between two conductors", "design": {"substrate": "CrB", "film": "ThNi2", "fit": 1}, "method": "One abrupt interface between two stoichiometric slabs in vacuum, at 0 K, with the film strained to the substrate. Each crystal was relaxed beforehand in r²SCAN+rVV10 in VASP. The learned potential PET-MAD ranked its faces and endings, and with D3 chose the arrangement, and but for a ferromagnet set the film's thinning and inner displacements and each slab's far face, which DFT holds as they are. r²SCAN+rVV10 in our DFT code (PAW, 480 eV, dipole correction) relaxed up to 6 Å on each side of the interface, and the same atoms of each slab alone, for up to three pairs of endings. The values are those of the pair with the highest work of separation less what its two cuts cost in the potential.", "check_against_measurements": {"summary": "The works were compared with published values for 30 pairs. The 6 pairs of solid elements, whose values rest on estimated surface energies, were 0.27 J/m² off (root mean square), but the 24 of a metal on a carbide, nitride or boride, mostly measured as liquid drops and then raised by 28% (the median by which the solid metals' calculated surface energies exceed their liquids' measured surface tensions), were 1.3 J/m² too high on average, and their differences hardly beat predicting none (1.15 against 1.26 J/m²). The work functions of 41 faces, nearly all of elements, were 0.31 eV off, and 0.11 eV too low on average. Works between other compounds, and the distance, are unchecked. About a fifth of the library was added after this comparison: most of its magnets, ordered alloys and semimetals, every crystal of over 24 atoms, and those with Pr, Nd or a noble gas.", "properties": {"work of separation": {"bar": "missed, with an error in a change of 1.18 J/m², against a bar of 0.45 and 1.44 for predicting no change", "least_change_taken_as_resolved": "1.45 J/m²"}, "contact potential": {"bar": "missed, with an error in a change of 0.41 eV, against a bar of 0.30 and 0.82 for predicting no change", "least_change_taken_as_resolved": "0.45 eV"}}}, "known_limit": "Where a line on other endings gives only their values, their warnings weren't printed. Such an ending may have a field, charge in its bands, next to no gap or rearranged atoms, as about half of those in a test of junctions did.", "warnings": ["Nothing tests whether the two crystals would react, or whether this interface could be grown. Other faces, endings or oxygen contents can give very different values."], "caution": "Some of these results are doubtful; see the notes after them.", "substrate": {"formula": "CrB", "space_group": "Cmcm", "lattice_lengths_A": [2.905, 7.79, 2.899], "face": "(010)", "cells_in_the_ending": 1, "outer_planes_before_relaxing": "Cr, B at 0.6 Å, B at 1.6 Å, Cr at 2.3 Å", "bare_work_function_eV": 4.25}, "film": {"formula": "ThNi2", "space_group": "P6/mmm", "lattice_lengths_A": [4.066, 4.066, 3.759], "face": "(10-11)", "cells_in_the_ending": 1, "outer_planes_before_relaxing": "Ni, Th at 0.4 Å, Ni at 0.9 Å, Ni at 2.6 Å", "bare_work_function_eV": 3.43}, "fit": "4 cells of ThNi₂(10-11) on 10 of CrB(010), with [1-210] along [101], in 84.2 Å² and 180 atoms; the film is strained by +0.9% and −0.4% in the plane and −0.5% along its normal", "values": {"work_of_separation_J_per_m2": 4.03, "shortest_distance_across_A": 2.12, "contact_potential_eV": -0.82}, "standard_errors": {"work_of_separation_J_per_m2": 0.08, "contact_potential_eV": 0.38, "shortest_distance_across_A": 0.07}, "definitions": {"work_of_separation_J_per_m2": "The energy to part the interface into two relaxed slabs, with the film still strained.", "shortest_distance_across_A": "The shortest distance between an atom of the substrate and one of the film.", "contact_potential_eV": "The film's work function less the substrate's, on the bare faces that join.", "standard_errors": "Rough allowances for tied endings, a field in a slab or charge in r²SCAN's bands. They aren't statistical, and leave out the method's own error."}, "search": ["the learned potential PET-MAD, with D3's dispersion, relaxed 32 placings of 2 pairs of endings, and has a work of separation of 4.24 J/m² for this one", "CrB ends, before relaxing and in one cell of its face, in Cr, B at 0.6 Å, B at 1.6 Å, Cr at 2.3 Å", "ThNi₂ ends, before relaxing and in one cell of its face, in Ni, Th at 0.4 Å, Ni at 0.9 Å, Ni at 2.6 Å"], "other_endings": ["in the same DFT with CrB ending in B, Cr at 0.6 Å, Cr at 2.3 Å, B at 2.9 Å, which ranks 0.02 J/m² behind: contact potential −1.58 eV and work of separation 3.88 J/m²", "another pair of endings ties with the first, in this ranking or in the potential's alone, so its values could have come first"], "bonding": "shortest distance across 2.12 Å (Ni–B, the film's atom first); contacts within 1.17 times their covalent radii and 0.7 Å of both atoms' shortest: Ni–B 7.1 per nm² at 2.12–2.22 Å, Ni–Cr 30.9 per nm² at 2.39–2.81 Å, Th–Cr 9.5 per nm² at 2.86–2.97 Å, Th–B 4.8 per nm² at 2.89–3.03 Å", "structure": {"cell_A": [[2.899, 2.905, 0.0], [-14.493, 14.523, 0.0], [0.0, 0.0, 35.84]], "symbols": "Cr B B Cr Cr B B Cr Cr B B Cr Cr B B Cr Cr B B Cr Cr B B Cr Cr B B Cr Cr B B Cr Cr B B Cr Cr B B Cr Cr B B Cr Cr B B Cr Cr B B Cr Cr B B Cr Cr B B Cr Cr B B Cr Cr B B Cr Cr B B Cr Cr B B Cr Cr B B Cr Cr B B Cr Cr B B Cr Cr B B Cr Cr B B Cr Cr B B Cr Cr B B Cr Cr B B Cr Cr B B Cr Cr B B Cr Cr B B Cr Ni Th Ni Ni Th Ni Ni Th Ni Ni Th Ni Ni Th Ni Ni Th Ni Ni Th Ni Ni Th Ni Ni Th Ni Ni Th Ni Ni Th Ni Ni Th Ni Ni Th Ni Ni Th Ni Ni Th Ni Ni Th Ni Ni Th Ni Ni Th Ni Ni Th Ni Ni Th Ni", "substrate_atoms": 120, "positions_from_the_learned_potential_A": [[-9.42, 14.52, 6.83], [-10.87, 13.07, 7.26], [-9.42, 13.07, 8.35], [-10.87, 11.62, 8.99], [-9.42, 13.07, 10.6], [-10.87, 11.62, 11.22], [-9.42, 11.62, 12.24], [-10.87, 13.07, 12.85], [-9.44, 14.49, 14.45], [-10.89, 13.03, 15.09], [-9.45, 13.04, 16.15], [-10.93, 11.58, 16.69], [-12.32, 14.52, 6.83], [-10.87, 15.97, 7.26], [-12.32, 13.07, 8.35], [-10.87, 14.53, 8.99], [-12.32, 13.07, 10.6], [-10.87, 14.52, 11.22], [-9.42, 14.52, 12.24], [-10.88, 15.97, 12.85], [-12.35, 14.49, 14.45], [-10.91, 15.94, 15.07], [-12.35, 13.02, 16.08], [-10.93, 14.5, 16.64], [-6.52, 11.62, 6.83], [-7.97, 10.16, 7.26], [-6.52, 10.17, 8.35], [-7.97, 8.72, 8.99], [-6.52, 10.17, 10.6], [-7.97, 8.71, 11.22], [-6.52, 8.71, 12.24], [-7.96, 10.17, 12.86], [-6.5, 11.66, 14.48], [-7.94, 10.21, 15.13], [-6.47, 10.22, 16.13], [-7.9, 8.75, 16.68], [-9.42, 11.62, 6.83], [-7.97, 13.07, 7.26], [-9.42, 10.17, 8.35], [-7.97, 11.62, 8.99], [-9.42, 10.17, 10.6], [-7.97, 11.62, 11.22], [-6.52, 11.62, 12.24], [-7.97, 13.07, 12.86], [-9.41, 11.62, 14.48], [-7.97, 13.08, 15.12], [-9.39, 10.21, 16.13], [-7.92, 11.68, 16.75], [-3.62, 8.71, 6.83], [-5.07, 7.26, 7.26], [-3.62, 7.26, 8.35], [-5.07, 5.81, 8.99], [-3.62, 7.26, 10.6], [-5.07, 5.81, 11.22], [-3.62, 5.81, 12.24], [-5.06, 7.27, 12.85], [-3.59, 8.75, 14.46], [-5.04, 7.31, 15.07], [-3.58, 7.28, 16.08], [-5.05, 5.87, 16.64], [-6.52, 8.71, 6.83], [-5.07, 10.16, 7.26], [-6.52, 7.26, 8.35], [-5.07, 8.72, 8.99], [-6.52, 7.26, 10.6], [-5.07, 8.71, 11.22], [-3.62, 8.71, 12.24], [-5.07, 10.18, 12.85], [-6.49, 8.75, 14.46], [-5.04, 10.21, 15.09], [-6.48, 7.32, 16.13], [-5.01, 8.76, 16.65], [-0.73, 5.81, 6.83], [-2.17, 4.35, 7.26], [-0.72, 4.36, 8.35], [-2.17, 2.91, 8.99], [-0.72, 4.36, 10.6], [-2.17, 2.9, 11.22], [-0.72, 2.9, 12.24], [-2.17, 4.35, 12.86], [-0.72, 5.8, 14.48], [-2.18, 4.35, 15.13], [-0.76, 4.31, 16.13], [-2.24, 2.85, 16.75], [-3.62, 5.81, 6.83], [-2.17, 7.26, 7.26], [-3.62, 4.36, 8.35], [-2.17, 5.81, 8.99], [-3.62, 4.36, 10.6], [-2.17, 5.81, 11.22], [-0.72, 5.81, 12.24], [-2.17, 7.26, 12.85], [-3.6, 5.82, 14.46], [-2.14, 7.28, 15.08], [-3.61, 4.39, 16.15], [-2.13, 5.86, 16.68], [2.17, 2.9, 6.83], [0.73, 1.45, 7.26], [-12.32, 15.98, 8.35], [-13.77, 14.53, 8.99], [-12.32, 15.98, 10.6], [-13.77, 14.52, 11.22], [-12.32, 14.52, 12.24], [0.72, 1.45, 12.85], [2.14, 2.88, 14.46], [0.69, 1.42, 15.09], [-12.37, 15.94, 16.13], [-13.8, 14.47, 16.65], [-0.73, 2.9, 6.83], [0.73, 4.35, 7.26], [-0.72, 1.45, 8.35], [0.73, 2.91, 8.99], [-0.72, 1.45, 10.6], [0.72, 2.9, 11.22], [2.17, 2.9, 12.24], [0.72, 4.35, 12.86], [-0.76, 2.88, 14.48], [0.69, 4.33, 15.12], [-0.77, 1.41, 16.13], [0.69, 2.84, 16.68], [-7.3, 12.38, 29.01], [-10.14, 12.33, 28.88], [-8.02, 10.2, 28.56], [-8.99, 14.09, 26.94], [-6.91, 12.0, 26.35], [-9.93, 12.13, 26.0], [-8.8, 10.99, 24.29], [-8.88, 13.98, 23.87], [-6.79, 11.89, 23.45], [-5.74, 10.39, 21.86], [-8.68, 10.52, 21.35], [-8.48, 13.73, 21.09], [-7.88, 12.13, 19.34], [-10.21, 13.05, 19.08], [-9.13, 10.28, 18.21], [-0.05, 5.11, 29.01], [-2.89, 5.07, 28.88], [-0.77, 2.93, 28.56], [-1.74, 6.83, 26.94], [0.33, 4.74, 26.35], [-2.68, 4.86, 26.0], [-1.55, 3.73, 24.29], [-1.63, 6.72, 23.87], [0.46, 4.63, 23.45], [1.94, 3.58, 21.85], [-1.08, 3.63, 21.35], [-1.38, 6.31, 21.09], [-2.7, 2.83, 19.32], [-3.58, 5.18, 19.07], [-0.84, 4.06, 18.21], [-12.37, 14.56, 29.01], [2.18, 2.89, 28.88], [-10.19, 15.28, 28.56], [0.43, 1.74, 26.94], [-11.99, 14.18, 26.35], [2.39, 2.69, 26.0], [-10.97, 16.08, 24.29], [0.54, 1.64, 23.87], [-11.86, 14.07, 23.45], [-10.61, 12.93, 21.86], [-10.51, 16.09, 21.15], [1.2, 1.5, 20.82], [-12.24, 15.65, 18.34], [-0.71, 0.97, 18.99], [-12.62, 13.09, 18.2], [-5.12, 7.29, 29.01], [-5.06, 10.15, 28.88], [-2.95, 8.02, 28.56], [-6.81, 9.01, 26.94], [-4.74, 6.92, 26.35], [-4.86, 9.95, 26.0], [-3.73, 8.82, 24.29], [-6.71, 8.9, 23.87], [-4.62, 6.8, 23.45], [-3.49, 5.55, 21.86], [-3.73, 8.37, 21.16], [-6.57, 8.24, 20.83], [-6.21, 7.18, 18.34], [-6.03, 10.15, 18.99], [-3.64, 7.58, 18.2]], "relaxed_positions_A": [[-9.42, 14.52, 6.83], [-10.87, 13.07, 7.26], [-9.42, 13.07, 8.35], [-10.87, 11.62, 8.99], [-9.42, 13.07, 10.6], [-10.87, 11.62, 11.22], [-9.42, 11.62, 12.24], [-10.87, 13.06, 12.86], [-9.44, 14.5, 14.47], [-10.88, 13.04, 15.12], [-9.44, 13.04, 16.17], [-10.91, 11.6, 16.71], [-12.32, 14.52, 6.83], [-10.87, 15.97, 7.26], [-12.32, 13.07, 8.35], [-10.87, 14.53, 8.99], [-12.32, 13.07, 10.6], [-10.87, 14.52, 11.22], [-9.42, 14.52, 12.24], [-10.88, 15.97, 12.86], [-12.35, 14.5, 14.46], [-10.9, 15.94, 15.11], [-12.34, 13.03, 16.11], [-10.92, 14.5, 16.68], [-6.52, 11.62, 6.83], [-7.97, 10.16, 7.26], [-6.52, 10.17, 8.35], [-7.97, 8.72, 8.99], [-6.52, 10.17, 10.6], [-7.97, 8.71, 11.22], [-6.52, 8.71, 12.24], [-7.97, 10.18, 12.87], [-6.51, 11.64, 14.48], [-7.95, 10.2, 15.15], [-6.49, 10.21, 16.15], [-7.92, 8.74, 16.7], [-9.42, 11.62, 6.83], [-7.97, 13.07, 7.26], [-9.42, 10.17, 8.35], [-7.97, 11.62, 8.99], [-9.42, 10.17, 10.6], [-7.97, 11.62, 11.22], [-6.52, 11.62, 12.24], [-7.96, 13.07, 12.87], [-9.41, 11.62, 14.49], [-7.97, 13.08, 15.15], [-9.39, 10.2, 16.17], [-7.93, 11.66, 16.76], [-3.62, 8.71, 6.83], [-5.07, 7.26, 7.26], [-3.62, 7.26, 8.35], [-5.07, 5.81, 8.99], [-3.62, 7.26, 10.6], [-5.07, 5.81, 11.22], [-3.62, 5.81, 12.24], [-5.07, 7.27, 12.86], [-3.6, 8.74, 14.47], [-5.05, 7.3, 15.1], [-3.59, 7.28, 16.11], [-5.05, 5.86, 16.67], [-6.52, 8.71, 6.83], [-5.07, 10.16, 7.26], [-6.52, 7.26, 8.35], [-5.07, 8.72, 8.99], [-6.52, 7.26, 10.6], [-5.07, 8.71, 11.22], [-3.62, 8.71, 12.24], [-5.07, 10.17, 12.86], [-6.5, 8.75, 14.47], [-5.04, 10.2, 15.11], [-6.49, 7.31, 16.14], [-5.04, 8.75, 16.67], [-0.73, 5.81, 6.83], [-2.17, 4.35, 7.26], [-0.72, 4.36, 8.35], [-2.17, 2.91, 8.99], [-0.72, 4.36, 10.6], [-2.17, 2.9, 11.22], [-0.72, 2.9, 12.24], [-2.17, 4.35, 12.87], [-0.72, 5.8, 14.49], [-2.18, 4.35, 15.15], [-0.75, 4.32, 16.17], [-2.23, 2.85, 16.76], [-3.62, 5.81, 6.83], [-2.17, 7.26, 7.26], [-3.62, 4.36, 8.35], [-2.17, 5.81, 8.99], [-3.62, 4.36, 10.6], [-2.17, 5.81, 11.22], [-0.72, 5.81, 12.24], [-2.16, 7.26, 12.86], [-3.61, 5.81, 14.47], [-2.15, 7.28, 15.11], [-3.61, 4.37, 16.17], [-2.15, 5.85, 16.7], [2.17, 2.9, 6.83], [0.73, 1.45, 7.26], [-12.32, 15.98, 8.35], [-13.77, 14.53, 8.99], [-12.32, 15.98, 10.6], [-13.77, 14.52, 11.22], [-12.32, 14.52, 12.24], [0.72, 1.45, 12.86], [2.15, 2.88, 14.47], [0.7, 1.43, 15.11], [-12.36, 15.95, 16.14], [-13.81, 14.48, 16.67], [-0.73, 2.9, 6.83], [0.73, 4.35, 7.26], [-0.72, 1.45, 8.35], [0.73, 2.91, 8.99], [-0.72, 1.45, 10.6], [0.72, 2.9, 11.22], [2.17, 2.9, 12.24], [0.71, 4.36, 12.87], [-0.75, 2.89, 14.49], [0.7, 4.33, 15.14], [-0.76, 1.42, 16.15], [0.71, 2.85, 16.7], [-7.24, 12.33, 29.09], [-10.08, 12.29, 28.96], [-7.97, 10.15, 28.65], [-8.93, 14.05, 27.02], [-6.86, 11.96, 26.43], [-9.87, 12.08, 26.08], [-8.75, 10.95, 24.37], [-8.83, 13.94, 23.95], [-6.74, 11.84, 23.53], [-5.78, 10.35, 21.9], [-8.72, 10.51, 21.43], [-8.51, 13.73, 21.12], [-7.9, 12.11, 19.38], [-10.22, 13.01, 19.1], [-9.13, 10.27, 18.28], [0.0, 5.07, 29.09], [-2.83, 5.03, 28.96], [-0.72, 2.89, 28.65], [-1.69, 6.78, 27.02], [0.39, 4.7, 26.43], [-2.63, 4.82, 26.08], [-1.5, 3.69, 24.37], [-1.58, 6.68, 23.95], [0.51, 4.58, 23.53], [2.0, 3.61, 21.9], [-1.08, 3.66, 21.43], [-1.39, 6.35, 21.11], [-2.67, 2.84, 19.37], [-3.56, 5.16, 19.09], [-0.83, 4.07, 18.27], [-12.32, 14.51, 29.09], [2.24, 2.85, 28.96], [-10.14, 15.24, 28.65], [0.49, 1.7, 27.02], [-11.93, 14.14, 26.43], [2.45, 2.64, 26.08], [-10.92, 16.03, 24.37], [0.59, 1.59, 23.95], [-11.81, 14.02, 23.53], [-10.64, 12.9, 21.91], [-10.58, 16.04, 21.23], [1.22, 1.54, 20.85], [-12.24, 15.71, 18.35], [-0.67, 1.02, 19.01], [-12.63, 13.12, 18.24], [-5.07, 7.25, 29.09], [-5.01, 10.11, 28.96], [-2.89, 7.97, 28.65], [-6.76, 8.96, 27.02], [-4.69, 6.88, 26.43], [-4.8, 9.9, 26.08], [-3.67, 8.77, 24.37], [-6.65, 8.85, 23.95], [-4.56, 6.76, 23.53], [-3.46, 5.58, 21.91], [-3.69, 8.42, 21.22], [-6.6, 8.21, 20.84], [-6.24, 7.19, 18.35], [-6.09, 10.11, 19.02], [-3.67, 7.57, 18.24]], "largest_force_eV_per_A": 0.021}, "notes_on_the_results": {"warnings": ["The interface has rearranged, moving an atom of Ni in ThNi₂ by 1.3 Å. The work includes that, and another search could end elsewhere."]}, "run_times": ["structure search with the learned potential PET-MAD and D3 (180 atoms): 237 s on 16 vCPUs (AMD EPYC).", "r²SCAN+rVV10 relaxation of a slab in our DFT code, 5 runs (60 to 180 atoms): 161 to 926 s each on 16 vCPUs (AMD EPYC, Intel Xeon).", "r²SCAN+rVV10 single point of a slab in our DFT code, 5 runs (60 to 180 atoms): 103 to 602 s each on 16 vCPUs (AMD EPYC, Intel Xeon)."]}